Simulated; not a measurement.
{"formula": "Mg5AgIn", "space_group": "P4/mmm", "property": "Bader charges", "method": {"name": "r²SCAN, with Bader's analysis of the density", "program": "our DFT code", "known_error": "In our tests on over 100 crystals, our DFT code's and VASP's mean charges of an element differed by 0.01 e in the median, and by about 0.3 e at most, in perchlorates, where our DFT code's match a calculation with all the electrons."}, "notes": ["Sites are numbered by element in the order of the structure's list, and are given only where an element's atoms differ by 0.05 e or more.", "A Bader charge is not an oxidation state: in a salt it's usually smaller, and in an alloy it also counts how the atoms share the space.", "Our own script averages the atoms' charges, and gives any maximum of the density on a bond between two like atoms of a non-metal or metalloid to those atoms.", "Electrons between the atoms, as in an electride, count as an atom's unless the density has a maximum there."], "structure": {"cell": {"a": 4.569, "c": 7.527}, "sites": [["Mg", "1a", 0, 0, 0], ["Mg", "4i", 0, 0.5, 0.2874], ["Ag", "1d", 0.5, 0.5, 0.5], ["In", "1c", 0.5, 0.5, 0]], "relaxed_in": "r²SCAN", "starting_structure": "a calculated one from the Alexandria database"}, "values": {"mean_charges_e": {"Mg": 1.12, "Ag": -2.86, "In": -2.76}, "charges_of_unlike_sites_e": {"Mg1": 0.31, "Mg2": 1.33}, "mean_basin_volumes_Å3": {"Mg": 11.8, "Ag": 47.4, "In": 50.9}}, "ground_state": {"method": "r²SCAN", "program": "our DFT code", "energy_above_hull_meV_per_atom": 73, "magnetic_order": "none"}, "run_times": {"this_property": ["Our DFT code, r²SCAN single point with Bader charges (7 atoms, 576 k-points): 25 s on 4 vCPUs (AMD EPYC)."]}}